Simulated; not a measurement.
{"formula": "HfCoPt2", "space_group": "I4/mmm", "property": "orbital make-up of the electronic states", "method": {"name": "r²SCAN, with Löwdin's projections of the states", "program": "our DFT code", "known_error": "In our tests on 61 crystals, our DFT code and VASP agreed within 0.05 eV on a centre and 1 point on a share nine times in ten, but another choice of orbitals often changes a share by 10 to 60% of itself, and typically moves a centre by 0.1 eV, or by 0.3 for an early metal's d and 0.7 for a metal's p."}, "notes": ["Our DFT code projects the states on free atoms' orbitals, made orthogonal by Löwdin's method, and our own script averages over energy, so counts and shares are approximate.", "A shell's centre is the mean energy of the middle 80% of its filled states, over all its element's atoms, and its marks are the means around their 10% and 90% points. Its count includes its share of the bonds, so a formally empty shell has one too.", "Energies are from the Fermi level, and states are counted down to −12 eV, or −17 for Hf 5d. A shell may have gaps between its marks, so its centre is a mean and needn't be a level. Weight in a distant band can pull a mark far out, and the centre too.", "Densities of states are of both spins, and are converged to about 5%, except beside narrow peaks and in dips. Those at the Fermi level are averaged over about 0.1 eV, so beside a steep edge they take in its tail.", "The rest of the states lies in shells that aren't named, such as most elements' outer s, or in no orbital, as between the atoms. Most metals' empty p shells aren't projected on, so their neighbours' counts and shares take in part of that weight.", "These states are calculated without spin–orbit coupling, which would split Hf 5d and Pt 5d.", "The remaining notes are on the crystal's structure and ground state.", "r²SCAN puts the magnetic metals Cr, Fe and Co too low in energy beside many of their compounds, so one that has been made can seem unstable, most of all where that element is among its competing phases.", "r²SCAN can give a metal moments that are too large, or that the real one lacks, and can choose the wrong order."], "caution": "The crystal's structure or ground state is in some doubt; see the notes after the results.", "structure": {"cell": {"a": 3.939, "c": 7.909}, "sites": [["Hf", "2a", 0, 0, 0], ["Co", "2b", 0, 0, 0.5], ["Pt", "4d", 0, 0.5, 0.25]], "relaxed_in": "r²SCAN", "starting_structure": "a calculated one from the Alexandria database"}, "values": {"filled_shells": {"Hf 5d": {"electrons_per_atom": 3.1, "centre_eV": -3.37, "lower_mark_eV": -6.2, "upper_mark_eV": -0.7}, "Co 3d": {"electrons_per_atom": 7.7, "centre_eV": -2.5, "lower_mark_eV": -4.7, "upper_mark_eV": -0.9}, "Pt 5d": {"electrons_per_atom": 8.9, "centre_eV": -3.97, "lower_mark_eV": -5.9, "upper_mark_eV": -1.9}}, "states_at_the_fermi_level_per_eV_per_atom": 0.41, "mean_states_per_eV_per_atom_in_ranges_from_the_fermi_level": {"−1.5 to 0 eV": 0.71, "−0.3 to 0 eV": 0.43, "0 to 0.3 eV": 0.36, "0 to 1.5 eV": 0.52}, "shares_at_the_fermi_level_percent": {"Co 3d": 34, "Hf 5d": 28, "Pt 5d": 18, "the rest": 21}, "states_at_the_fermi_level_per_eV_per_atom_of_its_element": {"Hf 5d": 0.45, "Co 3d": 0.55, "Pt 5d": 0.15}}, "ground_state": {"method": "r²SCAN", "program": "our DFT code", "energy_above_hull_meV_per_atom": 43, "magnetic_order": "ferromagnetic"}, "notes_on_the_results": {"notes": ["Within 1.5 eV of the Fermi level the density of states, per eV and atom and averaged over about 0.1 eV, is highest (1.11) at −1.35 eV. Within 1.5 eV of the Fermi level it is lowest (0.28) at +1.25 eV.", "The remaining notes are on the crystal's structure and ground state.", "Another structure of this formula, one from Alexandria in space group P4/mmm, lies 21 meV per atom below the crystal."]}, "run_times": {"this_property": ["Our DFT code, r²SCAN single point with density of states (4 atoms, 10×10×10 k-mesh, 19×19×19 k-mesh for the density of states, spin-polarised): 41 s on 16 vCPUs (Intel Xeon)."]}}